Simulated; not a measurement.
{"formula": "CaF2", "space_group": "Fm-3m", "property": "a dopant's or impurity's charge states, levels and formation energy", "of": {"defect": "Zn on Ca's site"}, "series": ["Guests on Ca's site in CaF2 (Fm-3m)", "Zn on Ca's site in different crystals"], "results": {"r²SCAN": {"method": {"name": "r²SCAN supercell at one k-point, searched from several starting structures in PBEsol, corrected for its size, and set against HSE06's band edges, with the energies of the states that are stable or nearly so from a larger supercell of 117 atoms", "program": "VASP 6.6.1 for the supercells and the alignment of the band edges, and our DFT code for the host's permittivities, gap in HSE06 and competing phases, with our own scripts for the search, the relaxations and the size correction", "known_error": "As it's run here, against 16 measured levels of s and p elements on a site (12 in Si or Ge), this method was 0.09 eV off on average, or 7% of the gap (34% at worst), where guessing mid-gap is 31% off. That passed our mark. It gave no value for 2 more. The tests of the method as it's run here weren't blind: the calculation, and our rules for which values count, were refined after results on those cases had been seen, though nothing was fitted to them. Formation energies were checked only for 8 interstitial 3d metals in Si, and were 0.43 eV (16%) from measured ones on average, and mostly too low.", "formation_energies": "They are VASP's, all lowered by 0.04 eV, which is our DFT code's difference from it on single points at a charge of 0, each with its own elements. That is because VASP's PAW files here are lighter."}, "values": {"host_band_gap_in_HSE06_eV": 9.44, "stable_charges": [0, -2], "further_charges_may_be_stable": true, "transition_levels": [{"charges": "0/-2", "above_valence_band_eV": 7.68, "below_conduction_band_eV": 1.76}], "formation_energy_with_fermi_level_at_valence_band_top_eV": {"0": 0.74, "-1": 8.49, "-2": 16.1}, "formation_energy_with_fermi_level_in_mid_gap_eV": 0.74, "growth_for_these_energies": {"favours_the_defect": "most", "chemical_potentials_from_elements_at_0_K_eV": {"Zn": 0.0, "Ca": -4.92}, "in_equilibrium_with": ["solid ZnF₂ from the Materials Project"]}, "capture_of_a_carrier": {"charge_before": -2, "captures": "hole", "zero_phonon_line_eV": 7.61, "relaxation_energy_eV": 1.88, "mean_phonon_energy_meV": 34, "huang_rhys_factor": 56.1, "classical_barrier_to_nonradiative_capture_eV": 4.37, "emission_peak_if_radiative_eV": 5.73, "emission_width_at_300_K_eV": 0.78}}, "bader_charges": {"method": "Bader's partition of r²SCAN's density in our DFT code, on VASP's structures and spins, in units of e. They are usually much smaller than formal charges.", "by_the_cell's_charge": {"+1": {"guest": 1.54, "atom_that_it_replaces": 1.69, "nearest_neighbours": [{"element": "F", "count": 7, "mean_charge": -0.77, "in_the_perfect_crystal": -0.85}]}, "0": {"guest": 1.53, "atom_that_it_replaces": 1.69, "nearest_neighbours": [{"element": "F", "count": 8, "mean_charge": -0.83, "in_the_perfect_crystal": -0.85}]}, "−2": {"guest": 0.19, "atom_that_it_replaces": 1.69, "nearest_neighbours": [{"element": "F", "count": 8, "mean_charge": -0.86, "in_the_perfect_crystal": -0.85}]}}}, "second_code": {"method": "Our DFT code repeated the stable states in r²SCAN as single points on VASP's structures and spins, with its own PAW files and its own energies of the elements. It then searched each for a lower electronic state, with the spin free and the atoms held. The structures, the band edges, any change in a larger supercell and any hydrogen-like estimate are taken from the first calculation, so those aren't checked.", "levels_above_valence_band": {"(0/−2)": {"VASP_eV": 7.68, "dft_eV": 7.64, "difference_as_percent_of_the_gap": -0.4}}, "formation_energy_from_the_elements_in_mid_gap": {"VASP_eV": 5.7, "dft_eV": 5.66, "difference_as_percent": -0.7}, "search_by_charge": {"+1": "It found no state more than 0.05 eV lower.", "0": "It found no state more than 0.05 eV lower.", "−2": "It found no state more than 0.05 eV lower."}}, "g0w0": {"method": "Our DFT code ran G₀W₀ from r²SCAN, without spin–orbit coupling, on the host's own cell, with a k-mesh of 4×4×4, and on the defect's closed shells, with the supercell's 60 sites and one k-point. A closed shell's quasiparticle gives the level with the atoms held, and our own code corrects that for the cell's size, taking its charge as a point. VASP's energy of the relaxation that follows is added where an electron leaves, and subtracted where one arrives. A level that takes several electrons at once is the mean of its steps. These levels weren't converged in the cell's size or checked against measurements, and a d or f level can depend strongly on the functional from which G₀W₀ starts.", "host's_gap_eV": 11.57, "levels": {"(0/−2)": {"r²SCAN's_level_as_percent_of_HSE06's_gap": 81, "G₀W₀'s_level_above_its_valence_band_eV": 9.34, "as_percent_of_its_gap": 81, "steps": [{"from_charge": 0, "to_charge": -1, "G₀W₀'s_level_with_the_atoms_held_eV": 11.54, "r²SCAN's_relaxation_energy_eV": 2.02, "change_in_a_larger_supercell_eV": 0.04}, {"from_charge": -2, "to_charge": -1, "G₀W₀'s_level_with_the_atoms_held_eV": 7.32, "r²SCAN's_relaxation_energy_eV": 1.88, "change_in_a_larger_supercell_eV": -0.08}]}}}}, "HSE06": {"method": {"name": "HSE06 supercell at one k-point, with the atoms relaxed from where r²SCAN left them after a search in PBEsol, and corrected for its size, with r²SCAN's changes of energy in a larger supercell of 117 atoms", "program": "Our DFT code, after the semilocal runs in VASP 6.6.1, with our own scripts for the search, the relaxations and the size correction", "known_error": "As it's run here, against 18 measured levels of s and p elements on a site (13 in Si or Ge), this method was 0.08 eV off on average, or 9% of the gap (36% at worst), and mostly too high, where guessing mid-gap is 32% off. That passed our mark. The tests of the method as it's run here weren't blind: the calculation, and our rules for which values count, were refined after results on those cases had been seen, though nothing was fitted to them."}, "values": {"host_band_gap_eV": 9.44, "stable_charges": null, "transition_levels": [{"charges": "+1/0", "above_valence_band_eV": null, "below_conduction_band_eV": null}, {"charges": "0/-2", "above_valence_band_eV": 7.64, "below_conduction_band_eV": 1.81}]}}, "DD-RSH-CAM": {"method": {"name": "DD-RSH-CAM supercell at one k-point, with the atoms relaxed from where r²SCAN left them after a search in PBEsol, and corrected for its size, with r²SCAN's changes of energy in a larger supercell of 117 atoms", "program": "Our DFT code, after the semilocal runs in VASP 6.6.1, with our own scripts for the search, the relaxations and the size correction", "known_error": "As it's run here, against 16 measured levels of s and p elements on a site (13 in Si or Ge), this method was 0.10 eV off on average, or 10% of the gap (42% at worst), and mostly too high, where guessing mid-gap is 31% off. That passed our mark. It gave no value for 2 more. The tests of the method as it's run here weren't blind: the calculation, and our rules for which values count, were refined after results on those cases had been seen, though nothing was fitted to them."}, "values": {"host_band_gap_eV": 13.34, "stable_charges": null, "transition_levels": [{"charges": "+2/+1", "above_valence_band_eV": null, "below_conduction_band_eV": null}, {"charges": "+1/0", "above_valence_band_eV": null, "below_conduction_band_eV": null}, {"charges": "0/-2", "above_valence_band_eV": 10.6, "below_conduction_band_eV": 2.74}]}}}, "agreement": "This defect has no settled list of stable charges in HSE06 or DD-RSH-CAM, so the functionals aren't compared on those, or on whether it has donor or acceptor levels. The one level that can be compared is (0/−2): r²SCAN, HSE06 and DD-RSH-CAM put it 81%, 81% and 79% of the way up their gaps, and differ by 2% of the gap. Levels that aren't settled in HSE06 and DD-RSH-CAM are left out of this comparison, and may differ more. These results aren't independent: the hybrids start from r²SCAN's structures and spins, or from each other's, and try no other charge, and r²SCAN takes HSE06's band edges.", "formation_energy_from_the_elements_in_mid_gap": {"about": "The guest comes from its element at 0 K, and any atom that it replaces returns to its own, so no compound limits their chemical potentials. The Fermi level is in the middle of HSE06's gap, and each method has its own lowest charge there. The elements have r²SCAN's structures and magnetic orders in each method, but for weak moments and moves worth under 0.05 eV, and any change that r²SCAN found in a larger supercell is added in each. Unless it's noted otherwise, the r²SCAN and rev-vdW-DF2 values are VASP's, shifted by our DFT code's difference from it on single points in r²SCAN. The HSE06 value comes from the same code and supercells as its levels, with no dispersion forces. The rev-vdW-DF2 value comes from single points in VASP on r²SCAN's structures and spins, at each charge within 0.5 eV of the lowest in r²SCAN. HSE06's and rev-vdW-DF2's formation energies haven't been checked against measurements.", "r²SCAN": {"program": "VASP, shifted towards our DFT code", "charge": 0, "energy_eV": 5.66}, "HSE06": {"program": "our DFT code", "charge": 0, "energy_eV": 5.4, "by_charge_with_fermi_level_at_valence_band_top_eV": {"0": 5.4, "−2": 20.67}}, "rev-vdW-DF2": {"program": "VASP, shifted towards our DFT code", "charge": 0, "energy_eV": 5.68}, "agreement": {"on_the_sign": "they agree", "spread_eV": 0.28, "spread_as_percent_of_the_mean_size": 5}}, "explaining_quantities": {"about": "These are for the first supercell, and the charges that came out stable, except those whose energy is only an estimate. Each functional relaxes from the last one's structure, and stops once it's predicted to gain under 8 meV more (16 in r²SCAN, after its first step), so distances may be a few hundredths of an Å off its own minimum, or still the last one's. One k-point can split bonds that should be equal, by as much as 6% for a soft centre in a narrow gap, and so a splitting of that size doesn't show a real distortion. A guest's move off its site may be false too. Orbitals are Kohn–Sham ones at the supercell's one k-point, which misses the band edges, and count from that functional's own valence-band top with no correction for the cell's charge, so they aren't transition levels. The nearest atoms needn't all be bonded.", "host_band_edges_on_r²SCAN's_structure_with_the_mean_potentials_aligned": {"r²SCAN": {"valence_band_top_eV": 0.0, "conduction_band_bottom_eV": 8.04}, "HSE06": {"valence_band_top_eV": -1.04, "conduction_band_bottom_eV": 8.41}}, "host_static_permittivity_in_r²SCAN_principal_values": [7.2, 7.2, 7.2], "r²SCAN": {"moments_and_shares": "within VASP's atomic spheres", "nearest_atoms_of_the_replaced_atom_Å": {"F": [2.35, 2.35, 2.35, 2.35, 2.35, 2.35, 2.35, 2.35]}, "by_charge": {"+1": {"is_settled": false, "nearest_atoms_Å": {"F": [2.05, 2.05, 2.06, 2.14, 2.19, 2.29, 2.29, 2.79]}, "guest_off_its_site_Å": 0.32, "largest_move_of_a_host_atom_Å": 0.95, "the_cell's_moment_μB": 1, "moment_on_the_guest_μB": 0.0, "highest_filled_orbital": {"eV": 0.11, "percent_on_the_guest": 25}, "lowest_empty_orbital": {"eV": 1.05, "percent_on_the_guest": 0}}, "0": {"nearest_atoms_Å": {"F": [2.06, 2.06, 2.06, 2.07, 2.47, 2.47, 2.48, 2.5]}, "guest_off_its_site_Å": 0.0, "largest_move_of_a_host_atom_Å": 0.3, "the_cell's_moment_μB": 0, "highest_filled_orbital": {"eV": 0.11, "percent_on_the_guest": 15}, "lowest_empty_orbital": {"eV": 7.67, "percent_on_the_guest": 52}}, "-2": {"nearest_atoms_Å": {"F": [2.72, 2.72, 2.72, 2.73, 2.73, 2.73, 2.73, 2.73]}, "guest_off_its_site_Å": 0.01, "largest_move_of_a_host_atom_Å": 0.38, "the_cell's_moment_μB": 0, "highest_filled_orbital": {"eV": 5.31, "percent_on_the_guest": 70}, "lowest_empty_orbital": {"eV": 8.75, "percent_on_the_guest": 13}}}}, "HSE06": {"moments_and_shares": "Hirshfeld's and Voronoi's, in our DFT code", "nearest_atoms_of_the_replaced_atom_Å": {"F": [2.35, 2.35, 2.35, 2.35, 2.35, 2.35, 2.35, 2.35]}, "by_charge": {"+1": {"is_settled": false, "nearest_atoms_Å": {"F": [2.03, 2.06, 2.09, 2.13, 2.18, 2.31, 2.32, 2.8]}, "guest_off_its_site_Å": 0.36, "largest_move_of_a_host_atom_Å": 0.95, "the_cell's_moment_μB": 1, "moment_on_the_guest_μB": 0.0, "highest_filled_orbital": {"eV": -0.01, "percent_on_the_guest": 6}, "lowest_empty_orbital": {"eV": 3.16, "percent_on_the_guest": 0}}, "0": {"is_settled": false, "nearest_atoms_Å": {"F": [2.06, 2.06, 2.06, 2.07, 2.48, 2.48, 2.49, 2.51]}, "guest_off_its_site_Å": 0.01, "largest_move_of_a_host_atom_Å": 0.3, "the_cell's_moment_μB": 0, "highest_filled_orbital": {"eV": 0.0, "percent_on_the_guest": 2}, "lowest_empty_orbital": {"eV": 9.14, "percent_on_the_guest": 31}}, "-2": {"is_settled": false, "nearest_atoms_Å": {"F": [2.74, 2.74, 2.74, 2.74, 2.74, 2.74, 2.74, 2.74]}, "guest_off_its_site_Å": 0.0, "largest_move_of_a_host_atom_Å": 0.39, "the_cell's_moment_μB": 0, "highest_filled_orbital": {"eV": 5.86, "percent_on_the_guest": 61}, "lowest_empty_orbital": {"eV": 10.07, "percent_on_the_guest": 11}}}}, "DD-RSH-CAM": {"moments_and_shares": "Hirshfeld's and Voronoi's, in our DFT code", "nearest_atoms_of_the_replaced_atom_Å": {"F": [2.35, 2.35, 2.35, 2.35, 2.35, 2.35, 2.35, 2.35]}, "by_charge": {"+2": {"is_settled": false, "nearest_atoms_Å": {"F": [1.93, 1.98, 1.99, 2.01, 2.25, 2.37, 2.66, 2.96]}, "guest_off_its_site_Å": 0.61, "largest_move_of_a_host_atom_Å": 1.51, "the_cell's_moment_μB": 0, "highest_filled_orbital": {"eV": 0.0, "percent_on_the_guest": 6}, "lowest_empty_orbital": {"eV": 10.13, "percent_on_the_guest": 0}}, "+1": {"is_settled": false, "nearest_atoms_Å": {"F": [2.01, 2.04, 2.08, 2.11, 2.16, 2.33, 2.34, 2.79]}, "guest_off_its_site_Å": 0.37, "largest_move_of_a_host_atom_Å": 1.0, "the_cell's_moment_μB": 1, "moment_on_the_guest_μB": 0.0, "highest_filled_orbital": {"eV": 0.04, "percent_on_the_guest": 0}, "lowest_empty_orbital": {"eV": 8.63, "percent_on_the_guest": 0}}, "0": {"is_settled": false, "nearest_atoms_Å": {"F": [2.04, 2.04, 2.05, 2.05, 2.49, 2.49, 2.5, 2.52]}, "guest_off_its_site_Å": 0.01, "largest_move_of_a_host_atom_Å": 0.32, "the_cell's_moment_μB": 0, "highest_filled_orbital": {"eV": 0.0, "percent_on_the_guest": 1}, "lowest_empty_orbital": {"eV": 13.4, "percent_on_the_guest": 20}}, "-2": {"is_settled": false, "nearest_atoms_Å": {"F": [2.77, 2.77, 2.78, 2.78, 2.78, 2.78, 2.78, 2.78]}, "guest_off_its_site_Å": 0.0, "largest_move_of_a_host_atom_Å": 0.42, "the_cell's_moment_μB": 0, "highest_filled_orbital": {"eV": 7.48, "percent_on_the_guest": 64}, "lowest_empty_orbital": {"eV": 13.89, "percent_on_the_guest": 14}}}}}, "structure": {"host": {"relaxed_in": "r²SCAN", "relaxed_by": "our DFT code", "cell": {"a": 5.438}, "sites": [["Ca", "4a", 0, 0, 0], ["F", "8c", 0.25, 0.25, 0.25]], "starting_structure": "a measured one from the Crystallography Open Database"}, "defect_in_r²SCAN": {"supercell_vectors_Å": [[-2.719, 5.438, 8.157], [8.157, 5.438, 2.719], [-8.157, 5.438, -2.719]], "the_16_nearest_atoms_from_the_guest_by_charge_Å": {"+1, not settled": [["F", -1.12, -1.1, 1.31], ["F", 1.39, 1.43, 0.47], ["F", -1.16, -1.12, -1.28], ["F", 1.45, -0.96, -1.24], ["F", -1.0, 1.49, -1.26], ["F", 1.5, -1.03, 1.39], ["F", -1.04, 1.51, 1.38], ["F", 1.64, 1.71, -1.48], ["Ca", -2.55, -2.51, 0.04], ["Ca", 0.18, -2.46, -2.67], ["Ca", -2.48, 0.28, -2.7], ["Ca", 0.22, -2.47, 2.76], ["Ca", -2.51, 0.25, 2.74], ["Ca", 2.9, -2.45, 0.04], ["Ca", -2.45, 2.91, 0.03], ["Ca", 2.98, 0.19, -2.7]], "0": [["F", 1.2, -1.17, -1.19], ["F", -1.19, -1.18, 1.2], ["F", -1.19, 1.18, -1.19], ["F", 1.2, 1.18, 1.19], ["F", -1.41, 1.43, 1.43], ["F", -1.42, -1.44, -1.41], ["F", 1.44, -1.44, 1.42], ["F", 1.43, 1.45, -1.44], ["Ca", -2.69, 2.7, 0.02], ["Ca", -0.01, -2.7, -2.7], ["Ca", 0.02, -2.7, 2.7], ["Ca", 2.7, 2.7, -0.02], ["Ca", -2.7, -0.02, -2.7], ["Ca", -2.7, 0.02, 2.71], ["Ca", 2.7, 0.02, -2.71], ["Ca", 2.71, -0.02, 2.71]], "-2": [["F", 1.59, -1.56, -1.57], ["F", -1.57, 1.56, -1.58], ["F", 1.59, 1.56, -1.57], ["F", -1.57, -1.56, -1.59], ["F", 1.58, 1.56, 1.59], ["F", -1.59, -1.56, 1.58], ["F", 1.58, -1.56, 1.59], ["F", -1.58, 1.57, 1.58], ["Ca", -2.72, -2.71, -0.01], ["Ca", 0.02, -2.71, -2.72], ["Ca", -2.72, 2.71, -0.01], ["Ca", 0.02, 2.71, -2.72], ["Ca", -0.01, -2.71, 2.73], ["Ca", 2.73, -2.71, 0.02], ["Ca", -2.72, 0.01, -2.72], ["Ca", 2.73, 2.71, 0.02]]}}}, "notes": {"on all the methods": ["Charges from +2 to −2 were calculated, in a supercell of 60 atoms whose images lie 10.2 Å apart. There, at one mean-value k-point, away from Γ, VASP relaxed 64 defect structures with PBEsol, and then, with r²SCAN, the best at each charge that the defect held. A relaxation stops, often at its first step in the second functional, once it is predicted to gain under 4 meV more in the first or 8 meV in the second (16 after its first step), and that gain is counted. One that runs out of steps may have up to 50 meV left. The size correction (after Kumagai and Oba) uses a static permittivity of 7.2. Of the structures in PBEsol, 36 began from random distortions, at charges of +2, +1, 0, −1 and −2, and twelve of these came to no usable end. Where PBEsol left other forms near the best there, the lowest few were relaxed in r²SCAN too. Last, nine in PBEsol began from the best structure of a nearby charge. That stage found no clearly lower state that is counted. Since the first supercell's size can decide between close structures, two more of them, at a charge of 0, were relaxed in r²SCAN in a larger one too. No clearly lower state came of that.", "An electron that might trap itself beside it wasn't sought.", "Only the nearest neighbours are listed, so longer bonds may be left out.", "Every value leaves out spin–orbit coupling, which in r²SCAN hardly changes the host's gap.", "The host was relaxed with its symmetry kept. On a coarser k-mesh that both codes took, VASP's gap with the supercell's PAW files differs from our DFT code's in HSE06 by −0.006 eV (−0.1%), and in DD-RSH-CAM by −0.030 eV (−0.2%).", "DD-RSH-CAM's share of exact exchange comes from the electronic permittivity in r²SCAN, and wasn't made self-consistent. Fitted to the screening in the random-phase approximation on r²SCAN's bands, its inverse range is 1.51 Å⁻¹.", "The search can still miss a lower structure. In 91 settled defects of a random sample, twelve further random starting structures at each charge that they held lowered the least energy at some Fermi level by over 0.1 eV in 11, in r²SCAN's first supercell. The median of those falls was 0.4 eV (17% of the gap), and the largest 1.9 eV. Counting unstable charges too, 27 of 424 states fell by over 0.1 eV. This record's values include no such further random structures.", "To scale any error here, 0.1 eV is 1.1% of this crystal's gap in HSE06. The tests and other runs of ours that the methods' notes cite mostly used earlier builds of the programs."], "on r²SCAN": ["Aligned by the mean electrostatic potential, HSE06's valence-band top lies 1.04 eV below r²SCAN's, and its conduction-band bottom 0.37 eV above r²SCAN's, whose gap is 8.04 eV with the supercell's settings. Unless it is said below, a deep level stays put while those edges move, so its depth changes by that edge's shift.", "With r²SCAN, VASP also relaxed the states that are stable or nearly so in a larger supercell, of 117 atoms whose images lie 12.8 Å apart, and corrected them likewise. That changed their energies by +0.14 eV at +2, +0.05 eV at +1, 0.00 eV at 0, +0.05 eV at −1 and −0.04 eV at −2. The results include those changes, while the structures and the relaxation that follows a capture are the first cell's. Any other charge takes the change of the nearest one that was repeated. Counting from the valence-band top, the first cell alone gave (+1/0) at 0.94 eV; (0/−2) at 7.70 eV. Not all of that is settled.", "The level (0/−2) takes more than one electron at once, but there the charge −1 lies 0.07 eV higher, so near that a negative U isn't shown.", "At a charge of 0, it has 8 F at 2.06 to 2.50 Å, where Ca had 8 F at 2.35 Å. At a charge of +1, with one unpaired electron and 89% of the atoms' spin on two F, it has 7 F at 2.05 to 2.29 Å, where Ca had 8 F at 2.35 Å (of which 1 F is now 2.79 Å away), and lies 0.3 Å off the site, and one F atom has moved 1.0 Å towards the defect's site. At a charge of −2, it has 8 F at 2.73 Å, where Ca had 8 F at 2.35 Å.", "At a charge of +2 it or the atoms near it can rearrange, but the best such structure that was found misses being stable by 0.15 eV where it comes nearest: it has 7 F at 2.00 to 2.30 Å, where Ca had 8 F at 2.35 Å (of which 1 F is now 2.95 Å away), and lies 0.4 Å off the site, and one F atom has moved 1.6 Å off its site, and two F have formed a bond of 1.68 Å.", "At a charge of −2 the defect can capture a hole from the valence-band top, which frees 7.61 eV. The atoms then move, by 3.1 amu^½ Å in mass-weighted distance, and give 1.88 eV to phonons, so the emission peaks at 5.73 eV. Of that relaxation, 0.70 eV is the correction for the cell's size, mostly for the ions' polarisation beyond it. The motion and its forces are only those within the cell. By the forces that set off that motion, the phonons' mean energy is 34 meV, and so the Huang–Rhys factor is 56. That makes the band 0.59 eV wide at half its height in the cold, and 0.78 eV at 300 K. The two states' parabolas cross 4.4 eV up, which is the classical barrier to capture without light. Any error in HSE06's gap passes into these energies. This capture is at the level (−1/−2), 7.61 eV above the valence-band top and 1.83 eV below the conduction-band bottom. That isn't among the levels above, since the state at a charge of −1 misses being stable by 0.07 eV where it comes nearest. In that state, with one unpaired electron and 68% of the atoms' spin on one Zn, it has 8 F at 2.49 Å, where Ca had 8 F at 2.35 Å. Stiff modes rule the phonons' mean energy, so the Huang–Rhys factor is a lower bound. The hole is taken from its band's edge, though by this method it first traps itself in this crystal, by 1.76 eV, which would lower the zero-phonon line by as much. In our tests of an earlier version of this method in GaN, emission peaks were 0.15 to 0.9 eV too low, or 4 to 26% of its gap.", "At a charge of +1, but for the move of the valence-band top to HSE06's, holes are bound hardly more deeply than in the perfect crystal, if at all, and may lie on the host. So that charge isn't counted. Whether a charge more positive than 0 is stable isn't known, since that turns on an energy that this method can't give.", "These numbers aren't settled, and are only for information. With the Fermi level at the valence-band top, the formation energy came out at −0.01 eV at a charge of +2 and −0.15 eV at +1. Counted from the valence-band top, the runs put the level (+1/0) at 0.89 eV.", "F₂ is taken as no richer than at 1000 K and 1 bar, and all else is at 0 K. With the Fermi level less than 1.39 eV below the conduction-band bottom its energy is below zero, so it would form until it had pushed the Fermi level back.", "HSE06 often makes so wide a gap too narrow, by a few tenths of an eV or, in the widest, by over 2 eV, so levels may lie further from one edge or both than is given, and one just inside the true gap may be missed. The edges' error also passes into the formation energies of charged states, and of those with a shallow or localised carrier.", "The chemical potentials rest on energies at 0 K in r²SCAN, by our DFT code, of the elements, the host and any competing phases, each relaxed within its symmetry and searched for lower magnetic states in small cells. Those phases were picked from lists of known and predicted crystals by earlier calculations and learned potentials' estimates, so one may have been missed. Unmeasured cells that seem to be only the host with a little of the guest weren't counted.", "The formation energy depends only on the difference between the two chemical potentials, and other pairs may give the same.", "Between the charges +1 and 0 this Zn's Bader charge changes by only 0.01 e, so the carriers that make that difference probably lie mostly on the host's atoms."], "on HSE06": ["Our DFT code then relaxed the perfect cell and five of the defect's structures in HSE06, on the same lattice. The perfect cell's atoms hardly moved. The valence-band top is the perfect cell's highest level, moved by HSE06's step from its k-point to the true top, and the gap of 9.4 eV is HSE06's by our DFT code.", "The study in r²SCAN has these doubts. At a charge of +1, but for the move of the valence-band top to HSE06's, holes are bound hardly more deeply than in the perfect crystal, if at all, and may lie on the host. So that charge isn't counted. Whether a charge more positive than 0 is stable isn't known, since that turns on an energy that this method can't give. The hybrid started only from its structures, so a level beside a charge of +1 isn't settled here either.", "At each structure's end our DFT code searched for a lower electronic state, with the net spin free. The atoms were held in that search, so it can miss a state that is lower only once they have moved. For the states that count it found none more than 0.03 eV lower.", "With r²SCAN, VASP also relaxed the states that are stable or nearly so in a larger supercell, of 117 atoms whose images lie 12.8 Å apart, and corrected them likewise. That changed their energies by +0.14 eV at +2, +0.05 eV at +1, 0.00 eV at 0, +0.05 eV at −1 and −0.04 eV at −2. HSE06 wasn't run in that cell, and its energies at those charges are given the same changes. Any other charge takes the change of the nearest one that was repeated.", "As the Fermi level rises through the gap, the defect's charge seems to go from +1 to 0, then −2. (+1/0) isn't settled, and came out 0.80 eV above the valence-band top and 8.65 eV below the conduction-band bottom. (0/−2) lies 7.64 eV above the valence-band top and 1.81 eV below the conduction-band bottom. It takes more than one electron at once (negative U), and there the charge −1 lies 0.18 eV higher.", "Counting from the valence-band top, the study from r²SCAN's energies, in the same gap, has (+1/0) at 0.89 eV; (0/−2) at 7.68 eV. Not all of that study's levels are settled.", "At a charge of 0, it has 8 F at 2.06 to 2.51 Å, where Ca had 8 F at 2.35 Å. At a charge of +1, with one unpaired electron and 96% of the atoms' spin on two F, it has 7 F at 2.03 to 2.32 Å, where Ca had 8 F at 2.35 Å (of which 1 F is now 2.80 Å away), and lies 0.4 Å off the site, and one F atom has moved 1.0 Å towards the defect's site. At a charge of −2, it has 8 F at 2.74 Å, where Ca had 8 F at 2.35 Å.", "At a charge of +2 it can rearrange, but the best such structure that was found misses being stable by 0.14 eV where it comes nearest: it has 6 F at 1.94 to 2.33 Å, where Ca had 8 F at 2.35 Å (of which 2 F are now 2.66 to 2.99 Å away), and lies 0.6 Å off the site, and one F atom has moved 1.5 Å off its site, and two F have formed a bond of 1.42 Å.", "The defect's own relaxation in HSE06 gained 0.29 eV at +2, 0.06 eV at +1, 0.01 eV at 0, 0.00 eV at −1 and 0.02 eV at −2.", "The following capture's numbers are only for information, and aren't settled, since one of its two states isn't counted as stable. At a charge of −2 the defect can capture a hole from the valence-band top, which frees 7.46 eV. The atoms then move, by 3.4 amu^½ Å in mass-weighted distance, and give 1.93 eV to phonons, so the emission peaks at 5.52 eV. Of that relaxation, 0.65 eV is the correction for the cell's size, mostly for the ions' polarisation beyond it. The motion and its forces are only those within the cell. By the forces that set off that motion, the phonons' mean energy is 35 meV, and so the Huang–Rhys factor is 55. That makes the band 0.62 eV wide at half its height in the cold, and 0.80 eV at 300 K. The two states' parabolas cross 3.9 eV up, which is the classical barrier to capture without light. Any error in HSE06's gap passes into these energies. This capture is at the level (−1/−2), 7.46 eV above the valence-band top and 1.99 eV below the conduction-band bottom. That isn't among the levels above, since the state at a charge of −1 misses being stable by 0.18 eV where it comes nearest. In that state, with one unpaired electron and 58% of the atoms' spin on one Zn, it has 8 F at 2.49 Å, where Ca had 8 F at 2.35 Å.", "HSE06 often makes so wide a gap too narrow, by a few tenths of an eV or, in the widest, by over 2 eV, so levels may lie further from one edge or both than is given, and one just inside the true gap may be missed.", "The search can miss holes that are trapped on separate anions, and the hybrid was given a further start for them only where its notes say so, on one choice of atoms. So a state with several holes may lie lower than any here, by some tenths of an eV or more, which would move or add levels on the valence band's side."], "on DD-RSH-CAM": ["Our DFT code then relaxed the perfect cell and five of the defect's structures in DD-RSH-CAM, on the same lattice. The perfect cell's atoms hardly moved. The valence-band top is the perfect cell's highest level, moved by DD-RSH-CAM's step from its k-point to the true top, and the gap of 13.3 eV is DD-RSH-CAM's by our DFT code. DD-RSH-CAM's share of exact exchange falls from 100% at short range to 46% at long range, which is the inverse of the crystal's electronic permittivity, and is half way between at 0.3 Å.", "The study in r²SCAN has these doubts. At a charge of +1, but for the move of the valence-band top to HSE06's, holes are bound hardly more deeply than in the perfect crystal, if at all, and may lie on the host. So that charge isn't counted. Whether a charge more positive than 0 is stable isn't known, since that turns on an energy that this method can't give. The hybrid started only from its structures, so a level beside a charge of +1 isn't settled here either.", "At each structure's end our DFT code searched for a lower electronic state, with the net spin free. The atoms were held in that search, so it can miss a state that is lower only once they have moved. For the states that count it found none more than 0.03 eV lower.", "With r²SCAN, VASP also relaxed the states that are stable or nearly so in a larger supercell, of 117 atoms whose images lie 12.8 Å apart, and corrected them likewise. That changed their energies by +0.14 eV at +2, +0.05 eV at +1, 0.00 eV at 0, +0.05 eV at −1 and −0.04 eV at −2. DD-RSH-CAM wasn't run in that cell, and its energies at those charges are given the same changes. Any other charge takes the change of the nearest one that was repeated.", "As the Fermi level rises through the gap, the defect's charge seems to go from +2 to +1, then 0, then −2. (+2/+1) isn't settled, and came out 2.61 eV above the valence-band top and 10.74 eV below the conduction-band bottom. (+1/0) isn't settled, and came out 3.47 eV above the valence-band top and 9.87 eV below the conduction-band bottom. (0/−2) lies 10.60 eV above the valence-band top and 2.74 eV below the conduction-band bottom. It takes more than one electron at once (negative U), and there the charge −1 lies 0.28 eV higher.", "Counting from the valence-band top, the study from r²SCAN's energies, in HSE06's gap of 9.4 eV, has (+1/0) at 0.89 eV; (0/−2) at 7.68 eV. That puts (+1/0) 8.55 eV and (0/−2) 1.76 eV below HSE06's conduction-band bottom. Not all of that study's levels are settled.", "At a charge of 0, it has 8 F at 2.04 to 2.52 Å, where Ca had 8 F at 2.35 Å. At a charge of +1, with one unpaired electron and 97% of the atoms' spin on two F, it has 7 F at 2.01 to 2.34 Å, where Ca had 8 F at 2.35 Å (of which 1 F is now 2.79 Å away), and lies 0.4 Å off the site, and one F atom has moved 1.0 Å towards the defect's site. At a charge of +2, it has 6 F at 1.93 to 2.37 Å, where Ca had 8 F at 2.35 Å (of which 2 F are now 2.66 to 2.96 Å away), and lies 0.6 Å off the site, and one F atom has moved 1.5 Å off its site, and two F have formed a bond of 1.33 Å. At a charge of −2, it has 8 F at 2.78 Å, where Ca had 8 F at 2.35 Å.", "The defect's own relaxation in DD-RSH-CAM gained 1.38 eV at +2, 0.14 eV at +1, 0.02 eV at 0, 0.01 eV at −1 and 0.06 eV at −2.", "The following capture's numbers are only for information, and aren't settled, since its level isn't. At a charge of +1 the defect can capture an electron from the conduction-band bottom, which frees 9.87 eV. The atoms then move, by 5.6 amu^½ Å in mass-weighted distance, and give 3.77 eV to phonons, so the emission peaks at 6.10 eV. Of that relaxation, 0.68 eV is the correction for the cell's size, mostly for the ions' polarisation beyond it. The motion and its forces are only those within the cell. By the forces that set off that motion, the phonons' mean energy is 64 meV, and so the Huang–Rhys factor is 59. That makes the band 1.16 eV wide at half its height in the cold, and 1.26 eV at 300 K. The two states' parabolas cross 2.5 eV up, which is the classical barrier to capture without light. Any error in DD-RSH-CAM's gap passes into these energies.", "In our tests on seven alkali halides, DD-RSH-CAM's gap was within 0.45 eV of the measured one in five, and 0.8 and 1.3 eV too wide in the two fluorides. So this gap may be too wide, and levels may lie nearer one edge or both than is given.", "The search can miss holes that are trapped on separate anions, and the hybrid was given a further start for them only where its notes say so, on one choice of atoms. So a state with several holes may lie lower than any here, by some tenths of an eV or more, which would move or add levels on the valence band's side.", "This Zn has no valence electron left to give once the defect's charge is 0, so at +2 the further holes are on the host's atoms."]}, "run_times": ["HSE06 single point, with a search for lower states, in our DFT code, 2 runs (60 atoms): 194 to 554 s each on 8 vCPUs (AMD EPYC, Intel Xeon).", "HSE06 relaxation, with a search for lower states, in our DFT code, 6 runs (60 atoms): 82 to 694 s each on 8 vCPUs (AMD EPYC, Intel Xeon).", "HSE06 band edges of the host in our DFT code (3 atoms): 7 s on 16 vCPUs (AMD EPYC).", "DD-RSH-CAM single point, with a search for lower states, in our DFT code, 2 runs (60 atoms): 165 to 270 s each on 8 vCPUs (AMD EPYC).", "DD-RSH-CAM relaxation, with a search for lower states, in our DFT code, 7 runs (60 atoms): 139 to 1,736 s each on 8 vCPUs (AMD EPYC, Intel Xeon).", "DD-RSH-CAM band edges of the host in our DFT code (3 atoms): 8 s on 16 vCPUs (AMD EPYC).", "HSE06 single point of a reference in our DFT code, 2 runs (1 to 2 atoms): 13 to 28 s each on 8 vCPUs (AMD EPYC).", "r²SCAN single point, with a search for lower states, in our DFT code, 4 runs (60 atoms): 30 to 252 s each on 8 vCPUs (AMD EPYC, Intel Xeon).", "r²SCAN single point of a reference in our DFT code, 2 runs (1 to 2 atoms): 3 to 10 s each on 8 vCPUs (AMD EPYC).", "G₀W₀ of the host in our DFT code (3 atoms): 6 s on 16 vCPUs (AMD EPYC).", "G₀W₀ of a doped supercell in our DFT code, 2 runs (60 atoms): 238 to 242 s each on 16 vCPUs (Intel Xeon)."]}